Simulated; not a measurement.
{"formula": "LiMnInI4", "space_group": "P2_1/m", "property": "relaxed structure and formation energy", "method": {"name": "r²SCAN+U+rVV10 (U = 1.7 eV on Mn)", "program": "our DFT code", "known_error": "On oxides and halides with a U in our tests, it missed measured formation enthalpies by 0.03 eV per atom and volumes by 2% on average. Its competing phases and elements may have used any of our builds. Put on one zero, their energies agreed within 0.13 meV per atom in nine of ten, but about one magnetic run in fifty ended in another state."}, "notes": ["A learned potential took the relaxation's first steps, and DFT finished it. No distortion of lower symmetry was looked for, except any that an order of spins or orbitals brings, so the crystal may be unstable against one.", "The values with spin–orbit coupling rest on a further run, with no atom moved and the spins started along c. All the others leave it out. In our tests on six compounds, our DFT code and VASP differed by 0.01 eV per atom on average in the coupling's effect on the formation energy.", "The hull is built from a list of measured and predicted phases of these elements, in the same method. Most of those were relaxed by a learned potential and then loosely by DFT, which in a few left the potential's cell as it was.", "The energies of the metals with a U, and of O₂, F₂ and Cl₂, each have a shift that is fitted to measured formation enthalpies.", "A label such as I1 counts that element's sites, in the structure's order.", "The formation energy is relative to bcc Li, Mn's fitted energy, fcc In and solid I₂.", "Our list of phases has no other structure of this formula, so none was compared.", "In our tests on five chlorides and bromides, the gap in r²SCAN with a U was up to 1.5 eV too narrow.", "With spin–orbit coupling a gap in r²SCAN+U+rVV10 is usually too narrow, so it needn't be nearer the real one than the gap without.", "r²SCAN+U+rVV10 can choose the wrong magnetic order, or give one to a crystal that really has none."], "caution": "Some of these results are doubtful; see the notes after them.", "structure": {"cell": {"a": 7.035, "b": 8.157, "c": 9.099, "beta": 102.43}, "sites": [["Li", "2e", 0.2015, 0.25, 0.3442], ["Mn", "2e", 0.7133, 0.25, 0.3324], ["In", "2e", 0.3156, 0.25, 0.9498], ["I", "2e", 0.0072, 0.25, 0.5774], ["I", "2e", 0.8901, 0.25, 0.0919], ["I", "4f", 0.4472, 0.0014, 0.2711]], "relaxed_in": "r²SCAN+U+rVV10 (U = 1.7 eV on Mn)", "before_relaxation": {"source": "a calculated one from the Alexandria database", "space_group": "P2_1/m", "cell": {"a": 6.914, "b": 10.054, "c": 8.935, "beta": 101.92}, "sites": [["Li", "2e", 0.219, 0.25, 0.3058], ["Mn", "2e", 0.736, 0.25, 0.2923], ["In", "2e", 0.3774, 0.25, 0.9229], ["I", "2e", 0.0228, 0.25, 0.5417], ["I", "2e", 0.9076, 0.25, 0.0448], ["I", "4f", 0.4749, 0.0449, 0.2554]]}}, "values": {"formation_energy_eV_per_atom": -0.833, "energy_above_hull_meV_per_atom": 69, "band_gap_eV": 2.91, "gap_is_direct": false, "least_direct_gap_eV": 3.02, "density_g_per_cm3": 4.46, "volume_Å3_per_atom": 36.42, "magnetic_order": "antiferromagnetic", "kind_of_order_is_decided_in_this_method": true, "net_moment_μB_per_formula_unit": 0.0, "formation_energy_with_spin_orbit_eV_per_atom": -0.816, "band_gap_with_spin_orbit_eV": 2.79, "dimensions_of_bonding": 3, "is_polar": false, "nearest_neighbours_Å": {"Mn–I": 2.69, "Li–I": 2.76, "In–I": 3.51}, "neighbours": {"Li": "4 I (1 at 2.76, 1 at 2.81 and 2 at 2.84 Å) [LiI₄, with angles of 91, 102 and 127°]", "Mn": "4 I (1 at 2.69, 2 at 2.73 and 1 at 2.74 Å) [MnI₄ tetrahedron, angles 96 to 123°]", "In": "7 I at 3.51 to 3.97 Å, 1 Li at 3.84 Å and 1 Mn at 3.97 Å [2 more I at 4.32 Å]", "I1": "1 Mn at 2.69 Å, 1 Li at 2.76 Å and 1 In at 3.61 Å", "I2": "1 Mn at 2.74 Å, 1 Li at 2.81 Å and 2 In at 3.51 and 3.97 Å", "I3": "1 Mn at 2.73 Å, 1 Li at 2.84 Å and 2 In at 3.51 and 3.53 Å"}, "shortest_distances_of_other_pairs_Å": {"Li–Mn": 3.41}, "lowest_mixture_of_other_formulas": [{"formula": "MnI2", "space_group": "P-3m1", "share_of_atoms": 0.429, "formation_energy_eV_per_atom": -0.848, "structure_is_from": "the Materials Project"}, {"formula": "InI", "space_group": "Cmcm", "share_of_atoms": 0.286, "formation_energy_eV_per_atom": -0.522, "structure_is_from": "the Materials Project"}, {"formula": "LiI", "space_group": "Fm-3m", "share_of_atoms": 0.286, "formation_energy_eV_per_atom": -1.365, "structure_is_from": "the Materials Project"}], "energy_above_that_mixture_meV_per_atom": 69}, "notes_on_the_results": {"notes": ["The crystal's relaxation moved far from the starting structure.", "Through its 4 I, Li shares a face with 1 In, edges with 2 Mn, and corners with 4 In. Through its 4 I, Mn shares a face with 1 In, edges with 2 Li, and corners with 4 In. Through its 7 I, In shares faces with 1 Li and 1 Mn, edges with 2 In, and corners with 4 Li, 4 Mn and 2 In.", "Occupations of the d shells' natural orbitals, out of 1 for each spin, with U = 1.7 eV on Mn: Mn, majority 1.00 × 4, 0.99 and minority 0.09 × 2, 0.06, 0.03 × 2.", "The band gap is indirect, from a point near k = (0.01, 0.17, −0.49) to the zone-boundary point k = (0.5, 0, 0). The least direct gap lies at the zone-boundary point k = (0, 0, 0.5). Here k is in the reciprocal axes of the conventional cell."]}, "run_times": {"relaxation_and_ground_state": ["The learned potential PET-OMat, first guess at the structure, which DFT may not use (14 atoms): 9 s on 4 vCPUs (Intel Xeon).", "Our DFT code, r²SCAN+U+rVV10 single point, 20 runs (spin-polarised): from 6 s (14 atoms, 24 k-points, light settings) to 29 s (28 atoms, 24 k-points, light settings) on 16 vCPUs, summing to 4.3 min.", "Our DFT code, r²SCAN+U+rVV10 relaxation, 4 runs (14 atoms, spin-polarised): from 18 s (24 k-points, 2 steps) to 54 s (20 k-points, 11 steps) on 16 vCPUs (Intel Xeon), summing to 2.4 min.", "Our DFT code, r²SCAN+U+rVV10 single point with band energies, 4 runs (14 atoms, spin-polarised): from 24 s (12 k-points, bands at 15 k-points) to 55 s (72 k-points, bands at 52 k-points) on 16 vCPUs (Intel Xeon), summing to 3.1 min.", "Our DFT code, r²SCAN+U+rVV10+SOC single point with band energies, 2 runs (14 atoms, 12 k-points): 40 s (bands at 15 k-points) and 46 s (with a search for the band edges over many further k-points) on 16 vCPUs (Intel Xeon).", "Together these used 3.0 vCPU-hours."]}}